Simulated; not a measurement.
{"formula": "MgCN2", "space_group": "P6_3/mmc", "property": "quasiparticle band gap", "method": {"name": "G₀W₀ from r²SCAN, without phonons or spin–orbit coupling", "program": "dft", "known_error": "In our tests on 44 semiconductors without heavy atoms, none an oxide, G₀W₀ from r²SCAN missed the measured band gap by 0.15 eV on average, and was more often too wide."}, "notes": ["Excitons absorb light below this gap: by some tens of meV in a covalent semiconductor, by up to several tenths of an eV in an oxide, and by 1 to 4 eV where molecular ions or separate groups, such as NO₂⁻ or VO₄³⁻, hold them.", "The DFT code gives the quasiparticle levels, and our own scripts extrapolate them in plane waves and k-points and interpolate them onto a denser mesh of k-points."], "values": {"band_gap_eV": 6.63, "gap_type": "indirect", "valence_top_at": "Γ", "conduction_bottom_at": "M", "least_direct_gap_eV": 6.82, "least_direct_gap_at": "Γ", "numerical_error_eV": 0.07, "quasiparticle_weight_at_valence_top": 0.81, "quasiparticle_weight_at_conduction_bottom": 0.84, "gap_between_the_same_states_in_r²SCAN_eV": 4.18, "gap_between_the_same_states_with_bare_exchange_eV": 12.1}, "structure": {"cell": {"a": 3.263, "c": 9.421}, "sites": [["Mg", "2a", 0, 0, 0], ["C", "2c", "1/3", "2/3", 0.25], ["N", "4f", "1/3", "2/3", 0.1202]], "relaxed_in": "r²SCAN", "starting_structure": "a calculated one from the Alexandria database"}, "ground_state": {"method": "r²SCAN", "program": "dft", "energy_above_hull_meV_per_atom": 0, "band_gap_eV": 4.18, "magnetic_order": "none"}, "notes_on_the_results": {"notes": ["On 147 k-points, with the screening and the empty bands cut off at 100 eV, G₀W₀'s gap is an unconverged 6.33 eV. Extrapolating the mesh, from 72 and 147 points, changes that by 0.00 eV. Extrapolating the basis, by runs with harder PAW files and cutoffs of up to 400 eV on a coarser mesh, and by a remainder that is fitted to higher cutoffs in small cells, changes it by +0.31 eV. The numerical error is about ±0.07 eV, mostly from the basis."]}, "run_times": {"this_property": ["G₀W₀@r²SCAN quasiparticle energies with their ground state, 5 runs (8 atoms): from 6 s (16 k-points, 221 bands, 100 eV screening cutoff) to 19 s (16 k-points, 851 bands, 260 eV screening cutoff) on 4 vCPUs (AMD EPYC), summing to 69 s.", "G₀W₀@r²SCAN quasiparticle energies with their ground state (8 atoms, 16 k-points, 1,602 bands, 400 eV screening cutoff): 17 s on 16 vCPUs (AMD EPYC).", "r²SCAN single point with band energies (8 atoms, 147 k-points, bands at 27 k-points): 5 s on 4 vCPUs (AMD EPYC).", "Together these used 9.5 vCPU-minutes."]}}